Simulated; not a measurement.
{"formula": "Pd2AlBi", "space_group": "P4/mmm", "property": "plasma frequency and Fermi velocity", "method": {"name": "r²SCAN", "program": "The DFT code and BoltzTraP2 26.3.1", "known_error": "In our tests on 28 metals, its plasma frequencies missed the measured ones by 13% in the median and were mostly too high, most of all in the magnets Fe and FeSn, at 1.7 and 2.6 times the measured."}, "notes": ["BoltzTraP2 interpolated the bands from 252 irreducible k-points. The sums over the Fermi surface are at 300 K, without spin–orbit coupling. The plasma frequency is Drude's, unscreened. All electrons are taken to have one mean free path λ, which isn't calculated. Correlations that make electrons heavier are left out."], "structure": {"cell": {"a": 3.145, "c": 7.249}, "sites": [["Pd", "2g", 0, 0, 0.1926], ["Al", "1c", 0.5, 0.5, 0], ["Bi", "1d", 0.5, 0.5, 0.5]], "relaxed_in": "r²SCAN", "starting_structure": "a calculated one from the Alexandria database"}, "values": {"plasma_frequency_eV": 6.22, "rms_fermi_velocity_1e5_m_per_s": 8.38, "resistivity_times_mean_free_path_1e-16_ohm_m2": 11.7, "lowest_plasma_frequency_eV": 4.95, "highest_plasma_frequency_eV": 6.77, "resistivity_times_mean_free_path_along_best_axis_1e-16_ohm_m2": 10.7, "resistivity_times_mean_free_path_along_worst_axis_1e-16_ohm_m2": 14.3}, "ground_state": {"method": "r²SCAN", "program": "dft", "energy_above_hull_meV_per_atom": 123, "magnetic_order": "none"}, "notes_on_the_results": {"notes": ["The plasma frequency is 6.77 eV in the ab plane and 4.95 along c, with a root mean square of 6.22. On their own k-mesh, these sums have 0.38 states per eV and atom at the Fermi level.", "The resistivity times λ is 10.7 × 10⁻¹⁶ Ω m² in the ab plane and 14.3 along c, with a harmonic mean of 11.7."]}, "run_times": {"this_property": ["r²SCAN single point with band energies, 3 runs (4 atoms, 600 k-points): from 6 s (bands at 105 k-points) to 9 s (bands at 252 k-points) on 4 vCPUs (AMD EPYC), summing to 23 s.", "BoltzTraP2, band interpolation and Boltzmann transport, 2 runs (4 atoms, 2 bands): 8 s (252 irreducible k-points) and 9 s (105 irreducible k-points) on 4 vCPUs (Intel Xeon).", "Together these used 2.7 vCPU-minutes."]}}